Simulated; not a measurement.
{"formula": "KEuPSe4", "space_group": "P2_1/m", "property": "refractive index and optical absorption", "method": {"name": "r²SCAN+rVV10 by independent particles, moved to HSE06's gap, without excitons, local fields, phonons or spin–orbit coupling", "program": "dft", "known_error": "We have no test on magnets, and in our tests on 54 other crystals with direct gaps over 1.2 eV, it missed the refractive index measured below the gap by 3% on average."}, "notes": ["The onsets share the error of HSE06's gap. In our tests on three rock-salt chalcogenides of divalent europium, HSE06's gap was 1 to 1.5 eV narrower than the measured one, and we have no test on its other compounds.", "The remaining notes are on the crystal's structure and ground state.", "r²SCAN can make the volume of a compound of divalent Eu 5% too small.", "r²SCAN puts europium's filled 4f states too high, so the real gap may be much wider than r²SCAN's.", "r²SCAN+rVV10 can choose the wrong magnetic order, or give one to a crystal that really has none."], "caution": "The crystal's structure or ground state is in some doubt; see the notes after the results.", "values": {"refractive_index_at_long_wavelengths": 2.38, "electronic_permittivity": 5.65, "refractive_index_at_589_nm": 2.12, "refractive_index_at_589_nm_by_polarisation": {"at 14° from b": 1.98, "at 26° from c": 2.12, "at 40° from a": 2.29}, "birefringence_at_long_wavelengths": 0.209, "birefringence_at_589_nm": 0.305, "abbe_number": null, "onset_of_direct_absorption_at_1_per_μm_eV": 1.62, "onset_above_band_gap_eV": 0.07, "onset_of_direct_absorption_at_10_per_μm_eV": 1.71, "direct_absorption_at_589_nm_per_μm": 13, "efficiency_of_an_ideal_solar_cell_0.5_μm_thick_by_direct_absorption_percent": 26.4}, "structure": {"cell": {"a": 6.797, "b": 6.902, "c": 8.912, "beta": 107.77}, "sites": [["K", "2e", 0.2266, 0.25, 0.4308], ["Eu", "2e", 0.2715, 0.25, 0.9512], ["P", "2e", 0.702, 0.25, 0.8044], ["Se", "2e", 0.8787, 0.25, 0.0586], ["Se", "2e", 0.9021, 0.25, 0.6514], ["Se", "4f", 0.4938, 0.5042, 0.7583]], "relaxed_in": "r²SCAN+rVV10", "starting_structure": "a measured one from the Crystallography Open Database"}, "measured": ["The measured optical gap is 1.88 eV, at an unstated temperature, taken here to be of the form with space group P2_1/m (Aitken et al., Inorganic Chemistry, 2000).", "A measured optical gap includes the effect of vibrations, which usually narrow it, by as much as 1 eV in the widest gaps. The exciton's binding lowers it too, and only some calculations include that. It can lie above a calculated one where the gap is indirect or forbidden, or where it is read from a Tauc plot, which depends on the kind of transition that is assumed."], "ground_state": {"method": "r²SCAN+rVV10", "program": "dft", "energy_above_hull_meV_per_atom": 13, "magnetic_order": "antiferromagnetic", "kind_of_order_is_decided_in_this_method": false}, "notes_on_the_results": {"notes": ["Every transition is moved up by 1.41 eV, which makes the least direct gap 1.58 eV, as in HSE06. The band gap in HSE06 is 1.55 eV, and without phonons nothing is absorbed between the two.", "The transition across r²SCAN+rVV10's least direct gap is forbidden or nearly so: its Kane energy 2|p|²/m is under 0.01 eV. No transition at that point up to 3.0 eV higher has a mean Kane energy of 1 eV.", "The polarisations' onsets lie close together: their spread, from where one reaches 1 per μm to where all do, is 0.05 eV.", "Up to 9 eV, the mean ε₂, smoothed, has peaks of 4.1 at 1.9 eV, 0.92 at 3.2 eV, 5.8 at 5.9 eV and 8.0 at 8.5 eV.", "Light of 589 nm lies above the direct gap, so the index there is the real part of a complex one, which we haven't tested and which can change fast with the wavelength. The mean index doesn't rise from 656 nm to 486, where it is 2.52 and 2.04, so it has no Abbe number.", "Sunlight (AM1.5G) offers 27.2 mA/cm² above the band gap of 1.55 eV, of which a film 500 nm thick on a mirror, with no reflection at its front, absorbs 23.0. With only the radiative loss of a perfect absorber with that gap, a film's efficiency would be 26.4%. That is as uncertain as the absorption near the edge.", "The shift exceeds the gap that it corrects, so the strength of the absorption near the edge is uncertain. Where that absorption is strong, the index is uncertain too, even at long wavelengths. In a magnet one shift for all transitions is crude, and those within an ion's own shell, which colour many such crystals, are missing. Local fields, which are strong in a molecule or a molecular ion, would lower the index most along its bonds, and can halve the birefringence. r²SCAN+rVV10 misplaces the f levels of Eu, so the transitions from or to them are unreliable.", "The remaining notes are on the crystal's structure and ground state.", "The magnetic order is undecided, since the lowest states are too close to rank with confidence."]}, "run_times": {"this_property": ["HSE06 single point with band energies (28 atoms, 9 k-points, bands at 9 k-points, spin-polarised): 2.7 min on 32 vCPUs (AMD EPYC).", "r²SCAN+rVV10 single point with independent-particle optics (28 atoms, 120 k-points, 189 empty bands, spin-polarised): 2.8 h on 32 vCPUs (AMD EPYC).", "r²SCAN+rVV10 single point with independent-particle optics (28 atoms, 120 k-points, 1 k-point for the optics, 84 empty bands, spin-polarised): 5.3 min on 16 vCPUs (AMD EPYC).", "Together these used 93 vCPU-hours."]}}